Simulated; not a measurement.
{"formula": "Dy2Zn17", "space_group": "P6_3/mmc", "property": "orbital make-up of the electronic states", "method": {"name": "r²SCAN, with Löwdin's projections of the states", "program": "our DFT code", "known_error": "In our tests on 61 crystals, our DFT code and VASP agreed within 0.05 eV on a centre and 1 point on a share nine times in ten, but another choice of orbitals often changes a share by 10 to 60% of itself, and typically moves a centre by 0.1 eV, or by 0.3 for an early metal's d and 0.7 for a metal's p."}, "notes": ["Our DFT code projects the states on free atoms' orbitals, made orthogonal by Löwdin's method, and our own script averages over energy, so counts and shares are approximate.", "A shell's centre is the mean energy of the middle 80% of its filled states, over all its element's atoms, and its marks are the means around their 10% and 90% points. Its count includes its share of the bonds, so a formally empty shell has one too.", "In our tests against measurement (in arXiv:1505.05245 and arXiv:2007.11150), r²SCAN put the d states of Zn and Cd 1.6 to 3.2 eV too high.", "Energies are from the Fermi level, and states are counted down to −17 eV. A shell may have gaps between its marks, so its centre is a mean and needn't be a level. Weight in a distant band can pull a mark far out, and the centre too.", "Densities of states are of both spins, and are converged to about 5%, except beside narrow peaks and in dips. Those at the Fermi level are averaged over about 0.1 eV, so beside a steep edge they take in its tail.", "The d shell of Dy is wide enough to take in part of the neighbours' states, so its weight in the filled states and at the Fermi level can be too high.", "The remaining notes are on the crystal's structure and ground state.", "Dy is calculated as trivalent, with its 4f electrons held in the core, so their moment and levels are left out. Its PAW file is pslibrary's, regenerated with an added f projector that was set by agreement with VASP."], "caution": "Some of these results are doubtful; see the notes after them.", "values": {"filled_shells": {"Dy 5d": {"electrons_per_atom": 3.2, "centre_eV": -2.17, "lower_mark_eV": -6.8, "upper_mark_eV": -0.4}, "Zn 3d": {"electrons_per_atom": 10.0, "centre_eV": -7.79, "lower_mark_eV": -8.5, "upper_mark_eV": -7.2}}, "states_at_the_fermi_level_per_eV_per_atom": 0.23, "mean_states_per_eV_per_atom_in_ranges_from_the_fermi_level": {"−1.5 to 0 eV": 0.32, "−0.3 to 0 eV": 0.27, "0 to 0.3 eV": 0.18, "0 to 1.5 eV": 0.19}, "shares_at_the_fermi_level_percent": {"Dy 5d": 34, "Zn 3d": 2, "the rest": 64}, "states_at_the_fermi_level_per_eV_per_atom_of_its_element": {"Dy 5d": 0.74, "Zn 3d": 0.006}}, "structure": {"cell": {"a": 8.845, "c": 8.627}, "sites": [["Dy", "2b", 0, 0, 0.25], ["Dy", "2c", "1/3", "2/3", 0.25], ["Zn", "4f", "1/3", "2/3", 0.6012], ["Zn", "6g", 0.5, 0, 0], ["Zn", "12j", 0.3684, 0.0392, 0.25], ["Zn", "12k", 0.1621, 0.3242, 0.02]], "relaxed_in": "r²SCAN", "starting_structure": "a calculated one from the Materials Project"}, "ground_state": {"method": "r²SCAN", "program": "our DFT code", "energy_above_hull_meV_per_atom": 0, "magnetic_order_without_4f_moments": "none"}, "notes_on_the_results": {"notes": ["Within 1.5 eV of the Fermi level the density of states, per eV and atom and averaged over about 0.1 eV, is highest (0.41) at −1.20 eV. Within 1.5 eV of the Fermi level it is lowest (0.15) at +0.70 eV.", "The rest of the states lies in shells that aren't named, such as most elements' outer s, or in no orbital, as between the atoms. At the Fermi level it is so large that the named shells are a poor description. Most metals' empty p shells aren't projected on, so their neighbours' counts and shares take in part of that weight."]}, "run_times": {"this_property": ["Our DFT code, r²SCAN single point with density of states (38 atoms, 100 k-points, 648-point k-mesh for the density of states): 2.1 min on 16 vCPUs (Intel Xeon)."]}}